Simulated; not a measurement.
{"formula": "SrMg4Cu", "space_group": "Pmma", "property": "Bader charges", "method": {"name": "r²SCAN, with Bader's analysis of the density", "program": "our DFT code", "known_error": "In our tests on over 100 crystals, our DFT code's and VASP's mean charges of an element differed by 0.01 e in the median, and by about 0.3 e at most, in perchlorates, where our DFT code's match a calculation with all the electrons."}, "notes": ["Sites are numbered by element in the order of the structure's list, and are given only where an element's atoms differ by 0.05 e or more.", "A Bader charge is not an oxidation state: in a salt it's usually smaller, and in an alloy it also counts how the atoms share the space.", "Our own script averages the atoms' charges, and gives any maximum of the density on a bond between two like atoms of a non-metal or metalloid to those atoms.", "Electrons between the atoms, as in an electride, count as an atom's unless the density has a maximum there."], "values": {"mean_charges_e": {"Sr": 1.22, "Mg": 0.66, "Cu": -3.85}, "charges_of_unlike_sites_e": {"Mg1": 1.1, "Mg2": 0.48, "Mg3": 0.52}, "mean_basin_volumes_Å3": {"Sr": 23.3, "Mg": 18.2, "Cu": 51.9}}, "structure": {"cell": {"a": 8.762, "b": 4.32, "c": 7.823}, "sites": [["Sr", "2e", 0.25, 0, 0.4058], ["Mg", "2a", 0, 0, 0], ["Mg", "2f", 0.25, 0.5, 0.0422], ["Mg", "4j", 0.0677, 0.5, 0.7113], ["Cu", "2e", 0.25, 0, 0.8124]], "relaxed_in": "r²SCAN", "starting_structure": "a calculated one from the Alexandria database"}, "ground_state": {"method": "r²SCAN", "program": "our DFT code", "energy_above_hull_meV_per_atom": 24, "magnetic_order": "none"}, "run_times": {"this_property": ["Our DFT code, r²SCAN single point with Bader charges (12 atoms, 320 k-points): 14 s on 16 vCPUs (AMD EPYC)."]}}